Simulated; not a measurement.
{"property": "capture of carriers at a defect's level", "host": "β-Ga₂O₃", "formula": "Ga2O3", "space_group": "C2/m", "defect": "Se on a site of O", "symbol": "Se_O", "level": "(+4/+3)", "lies_on": "site 1 of O's 3 kinds (3 Ga at a mean 1.91 Å in the crystal)", "method": "Every value is calculated by DFT, and not measured, in our plane-wave PAW DFT code. Each is under its method's name: the screened hybrid HSE06; DD-r²SCAN, which is r²SCAN with a share of 1/ε∞ = 0.265 of unscreened exact exchange; the middle-range hybrid HISS; or plain r²SCAN, whose gap is too narrow. The cell has 170 sites, on r²SCAN's lattice, with one mean-value k-point and smooth cutoffs centred on 510 eV (HSE06 and HISS) and 540 eV (DD-r²SCAN and r²SCAN). Each charge's start came from a search of many sites, shapes and spins in r²SCAN and HSE06. HSE06 relaxed those starts. To find two states that a downhill path joins, one charge's structure is then given the other charge and relaxed. Each method relaxed both states at those spins, and followed each along the line through the minima, with closed shells kept unpolarised. Lower electronic states were searched for at both minima's structures, and not at the other points. The points take a looser SCF tolerance than the default, which moved a test's energy by under 0.2 meV. Where the carrier leaves its orbital on the defect, the difference of the two curves is extended as a straight line. Levels have Kumagai and Oba's correction (Phys. Rev. B 89, 195205), and count from that method's own band edges. The ions beyond the cell are added, as a second vibration that a point charge displaces, to the relaxation energies, Huang–Rhys factors, light, barriers and cross-sections. Cross-sections follow Alkauskas, Yan and Van de Walle (Phys. Rev. B 90, 075202), on each method's anharmonic curves. All take HSE06's electron–phonon coupling with the bands within 26 meV of the edge, uncorrected for the cell's charge, and a point charge's Sommerfeld factor at HSE06's harmonic mean mass. That analysis is by our own code. There is no spin–orbit coupling, dispersion term, vibrational entropy or narrowing of the gap by vibrations.", "lab_check": {"result": "This kind missed most of the marks that were set before it was compared with measurements. Only its levels passed. The figures are HSE06's, mostly for Si, Ge and GaN, and no gate oxide or silicon nitride was checked.", "levels": "Passed in HSE06 and DD-r²SCAN, and missed in the other two. 55 of 57 were found, and missed by 0.13 eV on average (10% of the gap), and by up to 0.67. DD-r²SCAN's missed by 0.13, HISS's by 0.18 and r²SCAN's by 0.28. Differences within a host missed by 0.14 eV, which is 90% of their mean size, though those over 0.2 eV had the right sign in 93% of pairs. The only three in oxides (Ga₂O₃ and ZnO) were all about 0.4 eV too shallow (34 to 71% of their depth). HSE06's gaps of GaN and AlN are 8% too narrow, and the other hybrids' 5 to 16% too wide. Oxides' gaps may be further off.", "relaxation_energies": "Missed. 20 were too large by 0.17 eV on average (53% of the measured mean), as an offset and not a factor, and the other hybrids' were larger still. In GaN about 0.07 eV of that comes from how the measured ones are defined. Changes within a host were good to 28%, and those over 0.1 eV had the right sign in 96% of pairs. Ten phonon energies were 37% too low, largely as they leave out the ions beyond the cell.", "light": "Missed. All 16 energies were too low, by 0.45 eV on average (17%; DD-r²SCAN's missed by 12% and HISS's by 11%) and by up to 1.3 in ZnO, though changes over 0.2 eV within a host all had the right sign. Ten widths in GaN were within 11% on average, but their order was unreliable.", "cross_sections": "Missed badly. 30 of 44 got a value. The 16 that release under three times their relaxation energy were off by a median factor of 10, and by up to 10⁵. The other 14 were off by a median factor of about 6,000, and by up to 10¹⁰ or more, nearly all too low, as were all 7 at attractive centres.", "barriers": "Missed. The cross-sections' own had a value for only 11, which missed by 0.02 eV on average, or as much as their size. Of the 16 classical barriers on the curves, 8 were under 0.1 eV, and the rest were 0.12 to 2.3 eV. So a high barrier or a small cross-section here doesn't show that the real capture is slow."}, "known_error": "A random sample, of 69 levels of 25 defects, was repeated in HSE06 in a cell about twice as large, at one k-point. In gaps over 2 eV the levels moved by 0.3% of the gap on average, the relaxation energies by 1.5% of their mean and the barriers by 5% of theirs. In narrower gaps those were 1.3%, 7% and 27%, the last mostly in a few cases. Cross-sections typically moved under twofold, but at worst by over 10⁵ (in Ge). By the later, fuller set of those repeats, about one in nine distances between the minima, and one in seven Huang–Rhys factors, moved by 10% or more. Searching 26 crossings in all coordinates changed their barriers by about 20% of their mean, and lowered 5 by over 0.1 eV. In a small cell, VASP's HSE06 repeated 172 sums of the two relaxation energies to 0.3% of their mean in the wider gaps, and to 0.5% in the narrower. In one more it ended in another electronic state, and was 55% higher. A barrier that rests on an extended curve is rough. Searching 47 defects again, with three times the random moves, found a state that was over 0.1 eV lower at 5 of their 154 stable charges (3%), all in oxides.", "definitions": "Q is the mass-weighted distance along the straight line from the higher charge's minimum (x = 0) to the lower's (x = 1). A charge's relaxation energy is its energy at the other's structure above its own minimum. Its phonon energy is from the cell's curvature along Q about that minimum, and its Huang–Rhys factor counts the phonons in its relaxation. A barrier on the curves is the least classical energy at which the two states meet, with the carrier at its band's edge. Tunnelling or a crossing off the line can make a real activation energy far lower, and a repulsive centre's field adds to it. Marcus's is (released − λ)²/4λ, for the mean relaxation energy λ, where the two are within twofold. A capture is inverted if it releases more than the final charge's relaxation energy. Light's energies are vertical ones, between the level and that band's edge. They're given where they lie in the gap and both charges keep the carrier on the defect, and don't show that it glows. A width is at half height, for a Gaussian. It takes one vibration along the line for all those in the cell, and so is narrower than they would give wherever soft and stiff ones both take part. A cross-section is for direct capture by many phonons alone, into one final structure, and is the coefficient over √(3kT/m), with the density-of-states mass. It leaves out capture through excited or hydrogen-like states, other vibrations, Auger capture and light, so a real one can be far larger. The carrier is taken to be in its band, though many oxides trap holes by themselves. A host's atom between the sites, with an empty site beside it, has sometimes just swung aside by about 1 Å, with its bonds whole. A small v is a vacancy.", "notes_with_values_in_HSE06_unless_they_name_another_method": ["In this host HSE06 traps a hole with no defect, about 0.24 eV from its band's edge. So a defect binds one only by as much as its level is deeper than that.", "Some of these results are doubtful; see the notes after them."], "band_gap_eV": {"HSE06": 4.21, "DD-r²SCAN": 5.54, "HISS": 5.39, "r²SCAN": 3.02}, "level_above_valence_band_eV": {"HSE06": 1.54, "DD-r²SCAN": 2.16, "HISS": 2.19, "r²SCAN": 0.47}, "distance_between_the_minima_u½Å": {"HSE06": 5.04, "DD-r²SCAN": 5.55, "HISS": 5.71, "r²SCAN": 5.34}, "longest_move_of_an_atom_Å": {"HSE06": 0.45, "DD-r²SCAN": 0.48, "HISS": 0.49, "r²SCAN": 0.45}, "part_of_each_relaxation_energy_from_ions_beyond_the_cell_eV": 0.3, "states": [{"charge": 4, "net_spin_μB": 0, "structure_in_HSE06": "One Se lies between the sites, with 2 O at 1.77 Å and 3 Ga at 2.53 to 2.88 Å. A 3-fold site of O is empty, 1.09 Å from the Se. Of the host's other atoms, these have drawn together: Ga–Ga from 3.61 to 2.92 Å. Of the host's other atoms, these have drawn apart: Ga–O from 1.94 to 2.61 Å and O–Ga from 1.94 to 2.60 Å.", "relaxation_energy_eV": {"HSE06": 2.31, "DD-r²SCAN": 2.6, "HISS": 2.82, "r²SCAN": 1.68}, "phonon_energy_meV": {"HSE06": 47, "DD-r²SCAN": 49, "HISS": 50, "r²SCAN": 44}, "Huang_Rhys_factor": {"HSE06": 46.0, "DD-r²SCAN": 51.0, "HISS": 54.0, "r²SCAN": 35.0}}, {"charge": 3, "net_spin_μB": 1, "structure_in_HSE06": "One Se lies 0.83 Å from a 3-fold site of O, with 1 O at 1.77 Å and 3 Ga at 2.48 to 2.88 Å. Of the host's other atoms, these have drawn together: Ga–Ga from 3.61 to 2.88 Å. Of the host's other atoms, these have drawn apart: Ga–O from 1.94 to 2.74 Å.", "relaxation_energy_eV": {"HSE06": 2.05, "DD-r²SCAN": 2.21, "HISS": 2.26, "r²SCAN": 2.01}, "phonon_energy_meV": {"HSE06": 25, "DD-r²SCAN": 24, "HISS": 25, "r²SCAN": 24}, "Huang_Rhys_factor": {"HSE06": 74.0, "DD-r²SCAN": 82.0, "HISS": 83.0, "r²SCAN": 76.0}}], "electron_capture": {"reaction": "Se_O(+4) + e⁻ → Se_O(+3)", "centre": "attractive", "energy_released_eV": {"HSE06": 2.67, "DD-r²SCAN": 3.38, "HISS": 3.2, "r²SCAN": 2.55}, "barrier_rests_on_an_extended_curve_in": "HSE06, DD-r²SCAN, HISS and r²SCAN", "barrier_on_the_curves_eV": {"HSE06": 0.07, "DD-r²SCAN": "0.3 to 0.6, by where the extension begins", "HISS": "0.2 to 0.3, by where the extension begins"}, "Marcus's_barrier_eV": {"HSE06": 0.03, "DD-r²SCAN": 0.1, "HISS": 0.04, "r²SCAN": 0.07}, "emitted_light_eV": {"HSE06": 0.63, "DD-r²SCAN": 1.18, "HISS": 0.95, "r²SCAN": 0.53}, "doubts_on_the_cross_section": "With the coupling at Se_O(+4) instead, HSE06 gives 9.3e-17 cm², though that coupling may be another orbital's.", "direct_multiphonon_cross_section_at_300_K_cm²": {"HSE06": 4.1e-14, "r²SCAN": 2.9e-14}, "in_HSE06": {"coupling_eV_per_u½Å": 0.016, "coupling_taken_at": "Se_O(+3)", "Sommerfeld_factor_at_300_K": 31.0, "coefficient_at_300_K_cm³_per_s": 9.3e-07, "cross_section_cm²": {"150 K": 6.5e-14, "450 K": 3.5e-14}, "its_activation_energy_near_300_K_eV": -0.01}}, "hole_capture": {"reaction": "Se_O(+3) + h⁺ → Se_O(+4)", "centre": "repulsive", "energy_released_eV": {"HSE06": 1.54, "DD-r²SCAN": 2.16, "HISS": 2.19, "r²SCAN": 0.47}, "barrier_on_the_curves_eV": {"DD-r²SCAN": 0.04, "HISS": 0.07}, "Marcus's_barrier_eV": {"HSE06": 0.05, "DD-r²SCAN": 0.01, "HISS": 0.01, "r²SCAN": 0.26}, "absorbed_light_that_frees_the_carrier_eV": {"HSE06": 3.58, "DD-r²SCAN": 4.37, "HISS": 4.44, "r²SCAN": 2.49}, "doubts_on_the_cross_section": "In DD-r²SCAN and HISS the curves cross close to the minimum at which the coupling was taken, where a coupling that is linear in the move vanishes, so the cross-section may be off tenfold or more, mostly by being too small. A point charge overstates the repulsion of so heavy or weakly screened a carrier.", "direct_multiphonon_cross_section_at_300_K_cm²": {"HSE06": "under 1e-24", "DD-r²SCAN": "under 1e-24", "HISS": "under 1e-24", "r²SCAN": "under 1e-24"}, "in_HSE06": {"coupling_eV_per_u½Å": 0.035, "coupling_taken_at": "Se_O(+3)", "Sommerfeld_factor_at_300_K": 1.7e-12}}, "agreement_between_methods": {"the_level_lies": {"in the gap's lower half": "HSE06, DD-r²SCAN, HISS and r²SCAN"}, "the_lower_barrier_on_the_curves_is": {"neither, within 0.05 eV or both too high": "HSE06", "the electron's": "r²SCAN"}, "the_electron's_capture_is": {"inverted": "HSE06, DD-r²SCAN, HISS and r²SCAN"}, "the_hole's_capture_is": {"not inverted": "HSE06, DD-r²SCAN, HISS and r²SCAN"}, "range_of_λ_among_the_hybrids_as_percent_of_its_mean": 15}, "atoms_in_HSE06": {"orbital_that_takes_the_carrier": "By Löwdin's projections at x = 0.5 and one k-point, which can make like atoms differ, it has 48% on Se1 (mostly p), 23% on O2 (mostly p) and 5% on O1 (mostly p), and 1% on the half of the atoms that is furthest from the defect.", "bonds_and_near_distances_that_change_most_Å_from_+4_to_+3": ["O2–Se1 1.769 → 2.527", "O2–Ga5 2.595 → 2.017", "Ga2–Se1 2.985 → 2.653", "Ga4–O2 2.290 → 1.988", "Ga3–Se1 2.879 → 3.061", "Ga4–Se1 2.916 → 3.035"], "columns": "atom | place at x = 0, in Å from the defect's middle | move to x = 1, in Å | moments at x = 0 and 1, in μB | Bader charges likewise", "nearest_atoms": ["Se1 | 0.46 0.00 -0.29 | -0.29 -0.18 0.07 | 0.00 0.53 | 0.98 0.43", "O1 | 1.64 -1.26 -0.68 | -0.03 0.12 0.06 | 0.00 0.07 | -1.17 -1.16", "O2 | 1.64 1.25 -0.69 | 0.28 0.24 -0.25 | 0.00 0.16 | -1.17 -1.26", "Ga1 | -0.92 1.69 1.74 | 0.04 0.00 -0.03 | 0.00 0.01 | 2.00 1.99", "Ga2 | -0.91 -1.69 1.75 | 0.03 0.01 -0.05 | 0.00 0.04 | 2.00 1.98", "Ga3 | 2.48 1.54 1.07 | -0.03 0.02 -0.20 | 0.00 0.01 | 1.98 1.98", "Ga4 | 2.45 0.00 -2.43 | -0.06 0.10 0.15 | 0.00 0.01 | 2.03 2.05", "O3 | -0.47 -2.96 0.36 | 0.00 -0.06 -0.02 | 0.00 0.05 | -1.32 -1.32", "Ga5 | 2.31 3.19 -2.28 | -0.03 -0.11 0.15 | 0.00 0.01 | 2.04 2.05"]}, "curves_in_HSE06": {"columns": "x | Q in u½Å | the cell's energy in eV above its own minimum, of Se_O(+4) | of Se_O(+3). Brackets mark a point that the curve leaves out, as one charge's electrons are changing their state there or before it, and a dash one that wasn't obtained.", "points": ["-0.46 | -2.32 | 2.668 | –", "-0.37 | -1.84 | 1.452 | –", "-0.26 | -1.31 | 0.626 | –", "-0.19 | -0.96 | 0.298 | (2.434)", "0.00 | 0.00 | 0.000 | (1.751)", "0.25 | 1.26 | 0.287 | 0.974", "0.50 | 2.52 | 0.855 | 0.423", "0.75 | 3.78 | 1.459 | 0.106", "1.00 | 5.04 | 2.012 | 0.000", "1.29 | 6.49 | 2.640 | 0.182", "1.51 | 7.58 | (3.281) | 0.675", "1.68 | 8.48 | (4.118) | 1.465", "1.85 | 9.30 | – | 2.666"]}, "host_crystal": {"primitive_cell_Å": ["0.0000 3.0398 0.0000", "-1.3888 0.0000 5.6410", "6.1283 -1.5199 0.0022"], "supercell_matrix": [[-2, -2, -1], [-4, 1, 0], [1, -1, -2]], "nearest_image_Å": 12.6, "means_over_directions_in_r²SCAN": {"optical_permittivity": 3.78, "static_permittivity": 11.0, "mean_longitudinal_optical_phonon_meV": 80}, "masses_of_one_band_and_valley_in_HSE06": {"electron": {"density_of_states": 0.27, "harmonic_mean": 0.27}, "hole": {"density_of_states": 3.7, "harmonic_mean": 3.6}}}, "notes_on_the_results": {"notes_with_values_in_HSE06_unless_they_name_another_method": ["This Se_O(+4) lies 0.44 eV above the lowest that was found at that charge, which lies on site 2 of O's 3 kinds (4 Ga at a mean 2.01 Å in the crystal). The level between the two charges' lowest states, which needs a change of site, is at 1.98 eV from the valence band's edge.", "In Se_O(+4), Se has left its site.", "At the other charge's structure Se_O(+4) has a lower electronic state than the one whose values are given: by 0.11 eV in DD-r²SCAN (net spin 0 μB), 0.07 eV in HISS (net spin 0 μB) and 0.06 eV in r²SCAN (net spin 0 μB).", "Se_O(+3) is never the lowest charge (a negative U), by at least 0.60 eV: +4 and +2 are equal at 1.38 eV from the valence band's edge, though their lowest states and its own aren't all on one kind of site.", "In HSE06, DD-r²SCAN and r²SCAN the charge correction of Se_O(+4) is large or fits poorly, so the level is less sure.", "In HSE06, DD-r²SCAN and HISS the carrier changes its orbital on the defect between the minima. The curves keep to one orbital, so barriers beyond that change are less sure.", "In DD-r²SCAN and HISS the range of the electron's barrier includes an extension from a point at which two orbitals seem to mix, which tends to be too high.", "In r²SCAN the relaxation energy of Se_O(+4) is from a calculated point that the curves leave out, where the carrier has partly spread. The extended curve passes above it, at 1.85 eV, since the spreading lowers that point and the extension can overshoot."]}, "run_times": ["HSE06 relaxation and search for lower electronic states in our DFT code, 4 runs (170 atoms): 26 to 44 s each on one H100.", "HSE06 in our DFT code: both charges' relaxations, the points of both curves, and the searches for lower electronic states (170 atoms): 207 s on one H100.", "HSE06 relaxation of the perfect supercell, and band edges in the primitive cell, in our DFT code (170 atoms): 19 s on one H200.", "HSE06 electron–phonon couplings with the band edges in our DFT code (170 atoms): 177 s on one H100.", "DD-r²SCAN in our DFT code: both charges' relaxations, the points of both curves, and the searches for lower electronic states (170 atoms): 299 s on one H100.", "DD-r²SCAN relaxation of the perfect supercell, and band edges in the primitive cell, in our DFT code (170 atoms): 17 s on one H200.", "HISS in our DFT code: both charges' relaxations, the points of both curves, and the searches for lower electronic states (170 atoms): 292 s on one H100.", "HISS relaxation of the perfect supercell, and band edges in the primitive cell, in our DFT code (170 atoms): 51 s on one H200.", "r²SCAN in our DFT code: both charges' relaxations, the points of both curves, and the searches for lower electronic states (170 atoms): 1,109 s on 32 vCPUs (AMD EPYC 9755).", "r²SCAN relaxation of the perfect supercell, and band edges in the primitive cell, in our DFT code (170 atoms): 20 s on 32 vCPUs (AMD EPYC)."]}